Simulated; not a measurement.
{"formula": "MgCd3Te4", "space_group": "I-42m", "property": "surface energy and band edges", "of": {"face": "(1 0 2)", "termination": "MgCd3Te4, with MgCd3Te4 at 2.30 Å beneath it as cut"}, "method": {"name": "r²SCAN+rVV10 on a slab, with HSE06 for the band edges that are marked so", "program": "dft", "known_error": "In our tests on ten faces, ionisation energies were on average 0.4 eV off in HSE06 and 0.8 in r²SCAN, and up to 1.1 and 1.7 too low (MgO), and seven faces' affinities 0.3 and 0.4 eV off on average, and up to 0.9 and 1.2; the surface energy is untested."}, "notes": ["The cut breaks 5.0 Cd–Te (2.82 Å) and 1.7 Mg–Te (2.78 Å) bonds per nm², for the two new faces together.", "The slab is bare and stoichiometric. A learned potential (PET-OMat) chose its cut and starting positions, from which r²SCAN+rVV10 relaxed it, with its middle held. A reconstruction may have been missed.", "The remaining notes are on the crystal's structure and ground state.", "The gap in r²SCAN+rVV10 is typically 20 to 30% too narrow, by our tests.", "With spin–orbit coupling a gap in r²SCAN+rVV10 is usually too narrow, so it needn't be nearer the real one than the gap without."], "values": {"surface_energy_J_per_m2": 0.4, "ionisation_energy_eV": 5.71, "electron_affinity_eV": 4.06, "ionisation_energy_hse06_eV": 5.93, "electron_affinity_hse06_eV": 3.92, "gap_at_face_eV": 1.64, "tensile_surface_stress_averaged_over_directions_N_per_m": 0.3, "outer_atoms_move_out_from_slab_middle_A": {"Te": 0.23, "Cd": -0.59, "Mg": -0.55}}, "structure": {"cell": {"a": 6.497, "c": 12.993}, "sites": [["Mg", "2a", 0, 0, 0], ["Cd", "2b", 0, 0, 0.5], ["Cd", "4d", 0, 0.5, 0.25], ["Te", "8i", 0.2472, 0.2472, 0.1237]], "relaxed_in": "r²SCAN+rVV10", "starting_structure": "a calculated one from the Alexandria database", "slab": {"atoms": 64, "thickness_A": 18.4, "surface_cell": {"a": 6.5, "b": 18.38, "gamma": 90.0}}}, "ground_state": {"method": "r²SCAN+rVV10", "program": "dft", "energy_above_hull_meV_per_atom": 2, "magnetic_order": "none"}, "notes_on_the_results": {"notes": ["The values leave out spin–orbit coupling, which takes the crystal's gap from 1.64 to 1.38 eV, and can move both band edges."]}, "run_times": {"this_property": ["The learned potential PET-OMat, first guess at the structure, which DFT may not use (8 atoms): 8 s on 4 vCPUs (Intel Xeon).", "The learned potential PET-OMat, screening and relaxations of candidate slabs, 3 runs (at most 128 atoms): from 25 s (1 face) to 4.4 min (13 faces) on 16 vCPUs, summing to 5.3 min.", "r²SCAN+rVV10 single point, 6 runs (cell with vacuum): from 15 s (24 atoms, 9 k-points) to 81 s (64 atoms, 8 k-points) on 16 vCPUs (AMD EPYC), summing to 3.6 min.", "r²SCAN+rVV10 single point, 7 runs: from 7 s (8 atoms, 54 k-points) to 33 s (16 atoms, 16 k-points, cell with vacuum) on 4 vCPUs (AMD EPYC), summing to 1.9 min.", "r²SCAN+rVV10 relaxation in a fixed cell, 6 runs (cell with vacuum): from 15 s (16 atoms, 9 k-points, 6 steps) to 68 s (64 atoms, 3 k-points, 5 steps) on 16 vCPUs (AMD EPYC), summing to 3.4 min.", "r²SCAN+rVV10 single point with band energies, 3 runs (cell with vacuum): from 33 s (24 atoms, 16 k-points, bands at 16 k-points) to 3.1 min (64 atoms, 8 k-points, bands at 10 k-points) on 16 vCPUs (AMD EPYC), summing to 4.7 min.", "r²SCAN+rVV10 single point with band energies (8 atoms, 32 k-points, bands at 1 k-point): 5 s on 4 vCPUs (AMD EPYC).", "HSE06 single point with band energies (8 atoms, 32 k-points, bands at 1 k-point): 31 s on 16 vCPUs (AMD EPYC).", "HSE06 single point, 2 runs (4 k-points, cell with vacuum): 3.6 min (16 atoms) and 8.2 min (24 atoms) on 16 vCPUs (AMD EPYC).", "HSE06 single point (40 atoms, 2 k-points, cell with vacuum): 12 min on 32 vCPUs (AMD EPYC).", "Together these used 14 vCPU-hours.", "These runs were for 3 cuts of its faces together."]}}